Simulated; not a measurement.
{"formula": "Ba3WO6", "space_group": "R-3", "property": "infrared spectrum", "method": {"name": "r²SCAN, from the harmonic vibrations at Γ and the Born charges", "program": "dft", "known_error": "In our tests of r²SCAN on 200 measured infrared and Raman lines of 41 crystals, half of the frequencies were within 1.6% and nine in ten within 7%, soft ones worst, but no intensity was compared with a measurement."}, "notes": ["By symmetry, the optical modes are 9Ag + 9Eg, seen in Raman spectra alone; and 10Au + 10Eu, seen in infrared spectra alone.", "Only a few kinds of bond are examined in naming a mode's motion, so it may also stretch others.", "The lines are at their harmonic, transverse frequencies. Stability away from Γ wasn't calculated. Intensities are areas, averaged over directions and for a mole of the formula as it's written. A relative one has the largest as 100, and is null where symmetry forbids the line. Brackets give the direction of the field that is absorbed. Only the main shares of the kinetic energy are given.", "The values leave out spin–orbit coupling.", "The remaining notes are on the crystal's structure and ground state.", "In a wide-gap oxide of Ti, V, Nb, Ta, Mo or W, the gap in r²SCAN is typically 0 to 15% below the measured edge of absorption, by our tests."], "values": {"infrared_active_lines": 20, "strongest_line_cm-1": 317, "its_intensity_km_per_mol": 3730, "total_intensity_km_per_mol": 10386, "highest_polar_longitudinal_frequency_cm-1": 642, "lines": [{"frequency_cm-1": 63, "symmetry": "Eu (⊥ c)", "relative_intensity": 0, "raman_active": false, "kinetic_energy": "Ba 81%"}, {"frequency_cm-1": 67, "symmetry": "Au (∥ c)", "relative_intensity": 0, "raman_active": false, "kinetic_energy": "Ba 65%, W 27%"}, {"frequency_cm-1": 84, "symmetry": "Ag", "relative_intensity": null, "raman_active": true, "kinetic_energy": "Ba 98%"}, {"frequency_cm-1": 86, "symmetry": "Eu (⊥ c)", "relative_intensity": 0, "raman_active": false, "kinetic_energy": "Ba 68%, W 26%"}, {"frequency_cm-1": 87, "symmetry": "Eg", "relative_intensity": null, "raman_active": true, "kinetic_energy": "Ba 99%"}, {"frequency_cm-1": 92, "symmetry": "Ag", "relative_intensity": null, "raman_active": true, "kinetic_energy": "Ba 97%"}, {"frequency_cm-1": 98, "symmetry": "Au (∥ c)", "relative_intensity": 0, "raman_active": false, "kinetic_energy": "Ba 75%, W 19%"}, {"frequency_cm-1": 112, "symmetry": "Eg", "relative_intensity": null, "raman_active": true, "kinetic_energy": "Ba 98%"}, {"frequency_cm-1": 128, "symmetry": "Au (∥ c)", "relative_intensity": 4, "raman_active": false, "kinetic_energy": "W 50%, Ba 38%", "motion": "shifts WO₆ groups"}, {"frequency_cm-1": 133, "symmetry": "Ag", "relative_intensity": null, "raman_active": true, "kinetic_energy": "Ba 81%, O 19%"}, {"frequency_cm-1": 136, "symmetry": "Eu (⊥ c)", "relative_intensity": 14, "raman_active": false, "kinetic_energy": "Ba 41%, W 32%, O 27%", "motion": "shifts WO₆ groups"}, {"frequency_cm-1": 141, "symmetry": "Eg", "relative_intensity": null, "raman_active": true, "kinetic_energy": "Ba 91%"}, {"frequency_cm-1": 150, "symmetry": "Eu (⊥ c)", "relative_intensity": 10, "raman_active": false, "kinetic_energy": "W 42%, Ba 40%, O 17%", "motion": "shifts WO₆ groups"}, {"frequency_cm-1": 151, "symmetry": "Au (∥ c)", "relative_intensity": 6, "raman_active": false, "kinetic_energy": "Ba 56%, O 26%, W 18%"}, {"frequency_cm-1": 185, "symmetry": "Eg", "relative_intensity": null, "raman_active": true, "kinetic_energy": "O 94%", "motion": "turns WO₆ groups"}, {"frequency_cm-1": 191, "symmetry": "Ag", "relative_intensity": null, "raman_active": true, "kinetic_energy": "O 79%, Ba 21%", "motion": "turns WO₆ groups"}, {"frequency_cm-1": 194, "symmetry": "Eg", "relative_intensity": null, "raman_active": true, "kinetic_energy": "O 94%", "motion": "turns WO₆ groups"}, {"frequency_cm-1": 237, "symmetry": "Ag", "relative_intensity": null, "raman_active": true, "kinetic_energy": "O 98%", "motion": "turns WO₆ groups"}, {"frequency_cm-1": 239, "symmetry": "Eu (⊥ c)", "relative_intensity": 1, "raman_active": false, "kinetic_energy": "O 95%", "motion": "bends WO₆ groups"}, {"frequency_cm-1": 271, "symmetry": "Eu (⊥ c)", "relative_intensity": 0, "raman_active": false, "kinetic_energy": "O 93%", "motion": "bends WO₆ groups"}, {"frequency_cm-1": 277, "symmetry": "Au (∥ c)", "relative_intensity": 1, "raman_active": false, "kinetic_energy": "O 97%", "motion": "bends WO₆ groups"}, {"frequency_cm-1": 281, "symmetry": "Au (∥ c)", "relative_intensity": 0, "raman_active": false, "kinetic_energy": "O 94%", "motion": "bends WO₆ groups"}, {"frequency_cm-1": 316, "symmetry": "Au (∥ c)", "relative_intensity": 42, "raman_active": false, "kinetic_energy": "O 66%, W 32%", "motion": "bends WO₆ groups"}, {"frequency_cm-1": 317, "symmetry": "Eu (⊥ c)", "relative_intensity": 100, "raman_active": false, "kinetic_energy": "O 65%, W 33%", "motion": "bends WO₆ groups"}, {"frequency_cm-1": 369, "symmetry": "Au (∥ c)", "relative_intensity": 0, "raman_active": false, "kinetic_energy": "O 86%", "motion": "bends WO₆ groups"}, {"frequency_cm-1": 381, "symmetry": "Eu (⊥ c)", "relative_intensity": 5, "raman_active": false, "kinetic_energy": "O 82%, W 17%", "motion": "bends WO₆ groups"}, {"frequency_cm-1": 400, "symmetry": "Ag", "relative_intensity": null, "raman_active": true, "kinetic_energy": "O 100%", "motion": "bends WO₆ groups"}, {"frequency_cm-1": 406, "symmetry": "Eg", "relative_intensity": null, "raman_active": true, "kinetic_energy": "O 100%", "motion": "bends WO₆ groups"}, {"frequency_cm-1": 408, "symmetry": "Ag", "relative_intensity": null, "raman_active": true, "kinetic_energy": "O 100%", "motion": "bends WO₆ groups"}, {"frequency_cm-1": 432, "symmetry": "Eg", "relative_intensity": null, "raman_active": true, "kinetic_energy": "O 100%", "motion": "bends WO₆ groups"}, {"frequency_cm-1": 466, "symmetry": "Au (∥ c)", "relative_intensity": 11, "raman_active": false, "kinetic_energy": "O 93%", "motion": "stretches W–O antisymmetrically"}, {"frequency_cm-1": 489, "symmetry": "Eu (⊥ c)", "relative_intensity": 44, "raman_active": false, "kinetic_energy": "O 98%", "motion": "stretches W–O antisymmetrically"}, {"frequency_cm-1": 497, "symmetry": "Au (∥ c)", "relative_intensity": 23, "raman_active": false, "kinetic_energy": "O 99%", "motion": "stretches W–O antisymmetrically"}, {"frequency_cm-1": 511, "symmetry": "Eg", "relative_intensity": null, "raman_active": true, "kinetic_energy": "O 100%", "motion": "stretches W–O antisymmetrically"}, {"frequency_cm-1": 516, "symmetry": "Eu (⊥ c)", "relative_intensity": 15, "raman_active": false, "kinetic_energy": "O 96%", "motion": "stretches W–O antisymmetrically"}, {"frequency_cm-1": 575, "symmetry": "Eg", "relative_intensity": null, "raman_active": true, "kinetic_energy": "O 100%", "motion": "stretches W–O antisymmetrically"}, {"frequency_cm-1": 754, "symmetry": "Ag", "relative_intensity": null, "raman_active": true, "kinetic_energy": "O 100%", "motion": "stretches W–O symmetrically"}, {"frequency_cm-1": 767, "symmetry": "Ag", "relative_intensity": null, "raman_active": true, "kinetic_energy": "O 100%", "motion": "stretches W–O symmetrically"}]}, "structure": {"cell": {"a": 10.314, "c": 12.033}, "sites": [["Ba", "18f", 0.0392, 0.269, 0.2076], ["W", "3a", 0, 0, 0], ["W", "3b", 0, 0, 0.5], ["O", "18f", 0.0245, 0.1633, 0.9059], ["O", "18f", 0.0229, 0.1674, 0.4105]], "relaxed_in": "r²SCAN", "starting_structure": "a calculated one from the Alexandria database"}, "ground_state": {"method": "r²SCAN", "program": "dft", "energy_above_hull_meV_per_atom": 66, "magnetic_order": "none"}, "notes_on_the_results": {"notes": ["The Born charges, as means over directions and each element's atoms, are 2.77 for Ba, 7.24 for W and −2.59 for O. A line's dipole needn't follow from the mean Born charges, since their principal values run from −4.36 to −1.52 for O.", "The remaining notes are on the crystal's structure and ground state.", "The crystal lies 66 meV per atom above another structure of this formula, one built by analogy with a form of Sr₃WO₆, in space group P1."]}, "run_times": {"this_property": ["r²SCAN DFPT Γ-point phonons, permittivity and Born charges with their ground state (20 atoms, 32 k-points, further k-points of its own for the field's response): 27 s on 16 vCPUs (AMD EPYC)."]}}